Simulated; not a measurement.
{"formula": "Cs3Tl3HgBr8", "space_group": "R-3m", "property": "relaxed structure and formation energy", "method": {"name": "r²SCAN+rVV10", "program": "our DFT code"}, "notes": ["A learned potential took the relaxation's first steps, and DFT finished it. No distortion of lower symmetry was looked for, except any that an order of spins or orbitals brings, so the crystal may be unstable against one.", "The values with spin–orbit coupling rest on a further run, with no atom moved. All the others leave it out. In our tests on six compounds, our DFT code and VASP differed by 0.01 eV per atom on average in the coupling's effect on the formation energy.", "The hull is built from a list of measured and predicted phases of these elements, in the same method. Most of those were relaxed by a learned potential and then loosely by DFT, which in a few left the potential's cell as it was.", "Without spin–orbit coupling, which lowers free atoms of Tl, Pb, Bi and Po, the cohesive energy is too high.", "A label such as Br1 counts that element's sites, in the structure's order.", "The formation energy is relative to bcc Cs, hcp Tl, solid Hg and solid Br₂.", "Our list of phases has no other structure of this formula, so none was compared.", "Without spin–orbit coupling, the gap in r²SCAN+rVV10 of a halide of Tl or Pb is typically about 10% too narrow."], "values": {"formation_energy_eV_per_atom": -1.256, "energy_above_hull_meV_per_atom": 74, "cohesive_energy_eV_per_atom": 2.72, "band_gap_eV": 2.41, "gap_is_direct": false, "least_direct_gap_eV": 2.71, "density_g_per_cm3": 4.85, "volume_Å3_per_atom": 42.23, "magnetic_order": "none", "formation_energy_with_spin_orbit_eV_per_atom": -1.219, "band_gap_with_spin_orbit_eV": 2.37, "least_direct_gap_with_spin_orbit_eV": 2.66, "dimensions_of_bonding": 3, "is_polar": false, "nearest_neighbours_Å": {"Hg–Br": 2.86, "Tl–Br": 3.31, "Cs–Br": 3.52}, "neighbours": {"Cs": "6 Br (2 at 3.52 and 4 at 3.58 Å) [CsBr₆ octahedron, angles 69 to 111°]", "Tl": "6 Br (2 at 3.31 and 4 at 3.34 Å) [TlBr₆ octahedron, angles 74 to 106°]", "Hg": "6 Br at 2.86 Å [HgBr₆ octahedron]", "Br1": "3 Tl at 3.31 Å and 3 Cs at 3.52 Å", "Br2": "1 Hg at 2.86 Å, 2 Tl at 3.34 Å and 2 Cs at 3.58 Å"}, "lowest_mixture_of_other_formulas": [{"formula": "Tl4HgBr6", "space_group": "P4/mnc", "share_of_atoms": 0.55, "formation_energy_eV_per_atom": -0.865, "structure_is_from": "the Materials Project"}, {"formula": "CsBr", "space_group": "Pm-3m", "share_of_atoms": 0.3, "formation_energy_eV_per_atom": -2.06, "structure_is_from": "the Materials Project"}, {"formula": "Cs3HgBr5", "space_group": "Pnma", "share_of_atoms": 0.15, "formation_energy_eV_per_atom": -1.578, "structure_is_from": "the Materials Project"}], "energy_above_that_mixture_meV_per_atom": 74}, "structure": {"cell": {"a": 9.894, "c": 22.416}, "sites": [["Cs", "9d", 0.5, 0, 0.5], ["Tl", "9e", 0.5, 0, 0], ["Hg", "3b", 0, 0, 0.5], ["Br", "6c", 0, 0, 0.2586], ["Br", "18h", 0.1349, 0.8651, 0.575]], "relaxed_in": "r²SCAN+rVV10", "before_relaxation": {"source": "a calculated one from the Alexandria database", "space_group": "R-3m", "cell": {"a": 10.02, "c": 23.237}, "sites": [["Cs", "9d", 0.5, 0, 0.5], ["Tl", "9e", 0.5, 0, 0], ["Hg", "3b", 0, 0, 0.5], ["Br", "6c", 0, 0, 0.2578], ["Br", "18h", 0.1351, 0.8649, 0.5749]]}}, "notes_on_the_results": {"notes": ["Through its 6 Br, Tl shares edges with 4 Tl and 2 Hg. Through its 6 Br, Hg shares edges with 6 Tl. That count leaves out Cs.", "No moments survive from a start with parallel spins.", "The band gap is indirect, from the zone-boundary point k = (0, 0, 1.5) to Γ. The least direct gap lies at the zone-boundary point k = (0, 0, 1.5). Here k is in the reciprocal axes of the conventional cell."], "on_the_method": {"known_error": "On compounds with a large volume per atom in our tests, it missed measured formation enthalpies by 0.06 eV per atom and volumes by 1.7% on average. Its competing phases and elements may have used any of our builds. Put on one zero, their energies agreed within 0.13 meV per atom in nine of ten, but about one magnetic run in fifty ended in another state."}}, "run_times": {"relaxation_and_ground_state": ["The learned potential PET-MAD, first guess at the structure, which DFT may not use (15 atoms): 15 s on 4 vCPUs (AMD EPYC).", "Our DFT code, r²SCAN+rVV10 single point, 2 runs (15 atoms, 16 k-points): 11 s and 20 s (spin-polarised) on 4 vCPUs (Intel Xeon).", "Our DFT code, r²SCAN+rVV10 relaxation, 2 runs (15 atoms): 12 s (4×4×4 k-mesh, 2 steps) and 14 s (16 k-points, 6 steps) on 16 vCPUs (Intel Xeon).", "Our DFT code, r²SCAN+rVV10 single point with band energies, 2 runs (15 atoms, 16 k-points): 8 s (bands at 27 k-points) and 10 s (bands at 25 k-points) on 16 vCPUs (Intel Xeon).", "Our DFT code, r²SCAN+rVV10+SOC single point with band energies (15 atoms, 16 k-points, bands at 9 k-points): 13 s on 16 vCPUs (Intel Xeon).", "Together these used 18 vCPU-minutes."]}}